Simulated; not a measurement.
{"fragment": "SiHI2", "formula": "SiHI2", "covered_by": "PF3*, 2 in the cell, or 1.8 a nm²", "face": "CoSi₂(111)", "about": "Part of a network of reactions for the thermal atomic layer deposition of CoSi2 on itself. The slab was cut from the crystal at rev-vdW-DF2's lattice (a = 5.349 Å), and is 10.7 Å thick, with its lowest 50% of atoms held and Si outermost. In rev-vdW-DF2 it had the lowest surface energy of 18 endings of 9 low-index faces that aren't polar, each in its smallest cell, at chemical potentials midway between those of the film's equilibria with its two neighbouring solids. In rev-vdW-DF2's tests of this slab with Cl, CO and an adatom, a finer k-mesh than the energies' moved an energy of adsorption by up to 0.02 eV (1.6%), a wider cell (where the site was the same) by 0.01 eV (1.2%), and more held layers by 0.09 eV (7.5%), where the percentages are of those energies' mean size.", "method": "Plane-wave PAW DFT in our DFT code. rev-vdW-DF2 made the structures and vibrations, from starts that learned potentials proposed, and r²SCAN+rVV10, optB88-vdW and RPBE are single points on those structures. optB88-vdW is close kin to rev-vdW-DF2, so their agreement shows little. RPBE has no dispersion, so it binds large fragments too weakly, to the slab and to each other. A star marks what is adsorbed. Energies are electronic, with no zero-point energy unless they say so. PET-MAD ran with D3 dispersion. The slab is Co36Si72, with its lowest 54 atoms held, in a cell of 1.12 nm² by 27.5 Å, with a dipole correction. Its k-mesh is 2×2 shifted for structures and 3×3 shifted for energies, which are extrapolated from a Gaussian smearing of 0.2 eV. Each energy had a search for lower electronic states. rev-vdW-DF2's also tested for a magnet, and the other methods have spin only where it found one. In a bond or a structure the slab's atoms are marked (s) and the layer's (l), and z is from the slab's highest atom under the layer alone. Atoms count as bonded within 1.22 times the sum of their covalent radii plus 0.1 Å, and hollows of different stacking aren't told apart. Wavenumbers are with the slab held still, so by the reduced mass the stretch of a bond to one of its atoms is too low, by up to about half where that atom is much the lighter. The layer is held still too, so the stretch of a heavy atom's bond to one of its light atoms can be several times too low. The layer's copies are spectators, and whatever the equation names is added to them. Every structure has that same count, which stay whole on the slab but are arranged anew, and its energy is taken against the layer alone, as its own search arranged it, which needn't be the lowest way. What is added can squeeze the spectators into the rest of a small cell, which can cost more than on a wide face at this coverage. Only a metal atom that is added, bare or in a complex, may bond to spectators, and not if one of its ligands is their like. Any other bond to one counts as another species, and so as another step. Whether such a layer would form, or last at a process's temperature, isn't tested here.", "the_layer_alone_in_rev-vdW-DF2": {"copies_by_their_bonds": {"P to 1 Co": 2}}, "known_errors": ["Against 9 binding energies of H, O and small molecules on Ru, Rh and Ir, derived from measurements, the mean absolute error was 0.33 eV (29% of the mean size) in rev-vdW-DF2, 0.49 (43%) in r²SCAN+rVV10, 0.33 (29%) in optB88-vdW and 0.29 (25%) in RPBE. In rev-vdW-DF2, all of them were too strong. RPBE's error is mostly that of NH₃ and two alkanes, which it binds too weakly or not at all. In rev-vdW-DF2, 7 differences between them of over 0.2 eV (0.61 on average) were 25% off, and 100% had the right sign. So rev-vdW-DF2 missed our pass mark (0.2 eV and 25%, with differences under 50% off and 85% right in sign). Trends between faces are barely tested. No measured case had a halogen, a precursor or a large ligand, or was on Mo or a compound.", "That check is of clean faces. Among spectators only two values were checked, water's binding among O on Ru and CO's barrier to burning among O on Rh (with 0.44 of a layer, against the measured 0.5), and the mean absolute error was 0.18 eV (20% of the mean size) in rev-vdW-DF2, 0.33 (37%) in r²SCAN+rVV10, 0.18 (21%) in optB88-vdW and 0.27 (30%) in RPBE. These are too few for a pass.", "A lower arrangement may exist. A fragment that is no step's reactant has seldom had such a start.", "Of 161 random states and tops on covered faces, a search twice as long from another seed found one lower by over 0.1 eV for 29 (18%), by 1.12 eV at most, and only a higher one for 25. It found one for 1 of the 2 that had none.", "In 14 random cases with no spin in the narrower cells, VASP's r²SCAN+rVV10 gave the saddles' heights over their two ends within 0.008 eV of this program's on average (1.0% of their mean size), and 0.04 eV at worst."], "search": "The learned potential PET-MAD relaxed 65 starts, and then 32 changes to the lowest. Some were set aside, as it broke up (3 starts). Another learned potential relaxed the lowest again. DFT relaxed 5 of the proposed structures.", "reaction": "2 HI(g) + SiH4(g) → SiHI2* + 2.5 H2(g)", "its_energy_eV": {"covered": {"rev-vdW-DF2": -2.71, "r²SCAN+rVV10": -2.91, "optB88-vdW": -2.74, "RPBE": -1.54, "range": "1.37 eV, 55% of their mean size (0.20 eV without RPBE)", "signs": "agree"}, "clean": {"rev-vdW-DF2": -2.69, "r²SCAN+rVV10": -2.85, "optB88-vdW": -2.69, "RPBE": -1.65}}, "rise_from_the_clean_face_eV": {"rev-vdW-DF2": -0.02, "r²SCAN+rVV10": -0.06, "optB88-vdW": -0.05, "RPBE": 0.11, "range": "0.17 eV, of values near zero (0.04 eV without RPBE)", "signs": "differ, but only by RPBE's"}, "in_rev-vdW-DF2": {"bonded": "Si to 1 Co and 2 Si", "bonded_on_the_clean_face": "Si to 1 Co and 2 Si", "bonds_to_the_slab_Å": {"Si2–Co(s)": [2.29], "Si2–Si(s)": [2.83, 2.84]}, "own_bonds_Å": {"I1–Si2": 2.54, "Si2–H3": 1.5, "Si2–I4": 2.54}, "bader_charge_e": -0.04, "bader_charges_e": {"I1": -0.42, "Si2": 1.43, "H3": -0.62, "I4": -0.42}, "work_function_eV": {"the_layer_alone": 5.28, "with_it": 5.4}, "wavenumbers_cm-1": "10 19 34 62 68 93 220 304 323 681 696 2086", "to_the_nearest_spectators_Å": ["I4–F(l) 3.89", "I4–F(l) 4.20"], "structure_Å": "I1 0.00 0.00 3.07; Si2 0.13 2.20 1.81; H3 -1.08 2.90 2.36; I4 1.96 3.42 3.06; Co(s) 0.31 2.09 -0.46; Si(s) -1.63 0.96 -0.04; Si(s) 0.32 4.34 -0.04; F(l) 4.78 6.06 2.59; F(l) 0.32 7.26 2.57"}, "doubts": ["Some of these results are doubtful; see the notes after them."], "notes_on_the_results": {"doubts": ["In rev-vdW-DF2 2 of 6 starts of SiHI2* on the clean face didn't stay as they were. The lowest of those became SiHI* + I*, 0.36 eV below the given state, which may be short-lived."]}, "run_times": ["a search for a fragment's layers with the learned potential PET-MAD (144 atoms): 6,274 s on 16 vCPUs (AMD EPYC).", "anneals by molecular dynamics, and relaxations with a learned potential, and not DFT (116 atoms): 152 s on one shared H100.", "relaxations with a learned potential, and not DFT, 2 runs (116 to 120 atoms): 1 to 2 s each on one shared H100.", "rev-vdW-DF2 relaxation of a slab in our DFT code, 8 runs (116 to 120 atoms): 50 to 514 s each on 16 vCPUs (AMD EPYC, Intel Xeon).", "rev-vdW-DF2 single point on a slab in our DFT code, with a search for lower electronic states, 3 runs (116 to 120 atoms): 21 to 415 s each on 16 vCPUs (AMD EPYC).", "a search for a fragment's poses with the learned potential PET-MAD (112 atoms): 937 s on 16 vCPUs (AMD EPYC).", "a search for a fragment's poses among spectators with the learned potential PET-MAD (120 atoms): 454 s on 16 vCPUs (Intel Xeon).", "r²SCAN+rVV10 single point on a slab in our DFT code, with a search for lower electronic states, 2 runs (116 to 120 atoms): 209 to 212 s each on 16 vCPUs (AMD EPYC).", "optB88-vdW single point on a slab in our DFT code, with a search for lower electronic states, 2 runs (116 to 120 atoms): 100 to 234 s each on 16 vCPUs (AMD EPYC, Intel Xeon).", "RPBE single point on a slab in our DFT code, with a search for lower electronic states, 2 runs (116 to 120 atoms): 45 to 58 s each on 16 vCPUs (AMD EPYC).", "rev-vdW-DF2 force constants of an adsorbate by finite differences in our DFT code (120 atoms): 458 s on 16 vCPUs (Intel Xeon)."]}